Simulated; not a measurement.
{"formula": "Mg6ZnFeO8", "space_group": "P4/mmm", "property": "band gap", "method": {"name": "HSE06, without phonons or spin–orbit coupling", "program": "dft", "known_error": "In our tests on 44 magnetic insulators of 3d metals, HSE06 missed the measured gap, mostly an edge of absorption, by 0.7 eV on average, and was usually too wide."}, "notes": ["Excitations within a partly filled d shell can absorb light far below this gap.", "The remaining notes are on the crystal's structure and ground state.", "r²SCAN+U can choose the wrong magnetic order, or give one to a crystal that really has none."], "caution": "The crystal's structure or ground state is in some doubt; see the notes after the results.", "values": {"band_gap_eV": 2.92, "gap_type": null, "least_direct_gap_eV": null, "sizes_of_the_largest_moments_within_atomic_spheres_μB": {"Fe": 3.44}}, "structure": {"cell": {"a": 4.229, "c": 8.487}, "sites": [["Mg", "1a", 0, 0, 0], ["Mg", "1c", 0.5, 0.5, 0], ["Mg", "4i", 0, 0.5, 0.249], ["Zn", "1b", 0, 0, 0.5], ["Fe", "1d", 0.5, 0.5, 0.5], ["O", "2e", 0, 0.5, 0.5], ["O", "2f", 0, 0.5, 0], ["O", "2g", 0, 0, 0.2482], ["O", "2h", 0.5, 0.5, 0.2439]], "relaxed_in": "r²SCAN+U (U = 2.5 eV on Fe)", "starting_structure": "a calculated one from the Materials Project"}, "ground_state": {"method": "r²SCAN+U", "program": "dft", "energy_above_hull_meV_per_atom": 21, "band_gap_eV": 2.46, "magnetic_order": "antiferromagnetic"}, "notes_on_the_results": {"notes": ["Whether the gap is direct is left open, since the calculated cell, of 32 atoms, is nearly 16 copies of a smaller one, whose bands it folds together.", "The remaining notes are on the crystal's structure and ground state.", "The lowest calculated mixture of competing phases rests on the fitted energy of Fe, with which that metal's compounds are usually off by 0.1 eV for each of its atoms, and seldom by over 0.3. Alloys and other metal-rich compounds of Fe are left out in r²SCAN+U, and one of them might lower the mixture."]}, "run_times": {"this_property": ["HSE06 single point with band energies, 2 runs (32 atoms, 32 k-points, bands at 4 k-points, spin-polarised): 73 to 88 s each on 16 vCPUs (AMD EPYC).", "PBEsol+U single point, 2 runs (32 atoms, 9 k-points, spin-polarised): 8 to 11 s each on 4 vCPUs (AMD EPYC).", "PBEsol+U search for the lowest filling of the orbitals (32 atoms, 9 k-points, spin-polarised, light settings): 56 s on 4 vCPUs (AMD EPYC).", "Together these used 48 vCPU-minutes."]}}